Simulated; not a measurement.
{"material": "amorphous HfZnO₃ on 4H-SiC", "family": "amorphous insulators on GaN and silicon carbide", "design": {"channel": "4H-SiC", "host": "Hf", "guest": "Zn", "share": 0.5, "nitrogen": 0}, "what": "one periodic stack of amorphous HfZnO₃ and 4H-SiC(0001), with two interfaces", "formula": "Hf21Zn21C120H24O75Si120", "method": "Quenched from the melt with the learned potential PET-MAD, and partly relaxed in r²SCAN with the channel's inner planes held. The barriers use this stack's line-up, HSE06 edges for the channel, and dielectric-dependent PBE0 edges for the vibrating glass. The channel is two mirrored halves, whose backs are capped with hydrogen and face each other across a gap.", "check_against_measurements": {"summary": "Barriers for holes were compared with 18 photoemission values from three groups, mostly of simple oxides on GaN. A change of insulator within one group's values was 0.63 eV off, against 1.03 eV for predicting no change, but among the metal oxides alone it was hardly better than predicting no change. Barriers for electrons failed the same check (1.6 eV off, no better than no change), and oxynitrides, the interface's own dipole and the other properties are unchecked.", "properties": {"barrier for holes": {"bar": "missed, with an error in a change of 0.63 eV, where 0.5 was allowed and predicting no change gives 1.03", "least_change_taken_as_resolved": "0.65 eV"}}, "failed": {"barrier for electrons": "an error in a change of 1.63 eV, against a bar of 0.50 and 1.60 for predicting no change"}}, "known_limit": "Against 12 measured cases on GaN and SiC, ten of this method's conduction edges were within about 0.8 eV, as often high as low. MgO's was about 3 eV too low, and that of an oxide of Al and Ti 1.5 eV too high. So a change in the barrier for electrons between insulators was no better than predicting none.", "caveats": ["By our own rule, a cell is partly crystallised if its cations' strongest Bragg peak is over half a perfect crystal's. Glassy ones have 0.15 to 0.4 of it, and some lie between.", "The hybrid's gaps of these glasses can miss those of real films by about 2 eV either way. Silica's is 9.9 eV against a measured 8.9 (Afanas'ev and Stesmans, 2000), and MgO's barriers on GaN are 2.3 eV for holes and 0.1 for electrons, against a measured 1.2 and 2.8 (Supardan and colleagues, 2019)."], "against_photoemission": "This very pair wasn't compared. In the check's Al₂Hf₂O₇ on 4H-SiC, the insulator's conduction edge over the channel's valence edge is 0.24 eV below one group's measured value, and the barrier for holes is 1.01 eV above one group's measured value. In the check's HfO₂ on 4H-SiC, the insulator's conduction edge over the channel's valence edge is 0.23 eV above one group's measured value, and the barrier for holes is 0.57 eV above one group's measured value. This design may miss by another amount.", "quench_ps": 14.1, "partly_crystallised": false, "strongest_bragg_peak_of_the_cations": 0.352, "barriers_ev": {"electrons": 0.035, "holes": 1.838}, "r2scan_gap_at_one_k_point_ev": 2.824, "largest_force_left_ev_angstrom": 0.079, "structure_from_learned_potential": {"lattice_angstrom": [[9.228, 5.328, 0.0], [-9.228, 5.328, 0.0], [0.0, 0.0, 43.66]], "sites_fractional": [["Si", 0.0049, 0.5081, 0.6284], ["Si", 0.1673, 0.8401, 0.6294], ["Si", 0.0033, 0.005, 0.6277], ["Si", 0.1697, 0.3385, 0.6273], ["Si", 0.3339, 0.6705, 0.6283], ["Si", 0.3371, 0.1739, 0.6283], ["Si", 0.4997, 0.5049, 0.6268], ["Si", 0.6673, 0.8426, 0.6279], ["Si", 0.5025, 0.0106, 0.629], ["Si", 0.6715, 0.338, 0.6288], ["Si", 0.8344, 0.6715, 0.6282], ["Si", 0.8365, 0.1732, 0.6272], ["C", 0.1691, 0.6741, 0.6141], ["C", 0.3343, 0.0055, 0.6142], ["C", 0.1694, 0.1705, 0.6134], ["C", 0.3346, 0.5053, 0.6126], ["C", 0.5006, 0.8405, 0.6144], ["C", 0.5041, 0.3385, 0.6141], ["C", 0.6677, 0.6736, 0.614], ["C", 0.836, 0.005, 0.6138], ["C", 0.6691, 0.172, 0.6133], ["C", 0.8357, 0.5048, 0.6141], ["C", 0.0011, 0.8372, 0.6137], ["C", 0.0027, 0.3397, 0.6135], ["Si", 0.1669, 0.6681, 0.5705], ["Si", 0.3332, 0.0006, 0.5705], ["Si", 0.1672, 0.167, 0.5701], ["Si", 0.3334, 0.501, 0.5698], ["Si", 0.4999, 0.8346, 0.5705], ["Si", 0.5007, 0.3338, 0.5703], ["Si", 0.6668, 0.6681, 0.5703], ["Si", 0.8337, 0.0006, 0.5701], ["Si", 0.6668, 0.1675, 0.5701], ["Si", 0.8336, 0.5005, 0.5705], ["Si", 0.0003, 0.8338, 0.5703], ["Si", 0.0004, 0.3347, 0.5702], ["C", 0.1667, 0.5, 0.5557], ["C", 0.3333, 0.8333, 0.5557], ["C", 0.1667, 1.0, 0.5557], ["C", 0.3333, 0.3333, 0.5557], ["C", 0.5, 0.6667, 0.5557], ["C", 0.5, 0.1667, 0.5557], ["C", 0.6667, 0.5, 0.5557], ["C", 0.8333, 0.8333, 0.5557], ["C", 0.6667, 1.0, 0.5557], ["C", 0.8333, 0.3333, 0.5557], ["C", 0.0, 0.6667, 0.5557], ["C", 0.0, 0.1667, 0.5557], ["Si", 0.1667, 0.5, 0.5123], ["Si", 0.3333, 0.8333, 0.5123], ["Si", 0.1667, 1.0, 0.5123], ["Si", 0.3333, 0.3333, 0.5123], ["Si", 0.5, 0.6667, 0.5123], ["Si", 0.5, 0.1667, 0.5123], ["Si", 0.6667, 0.5, 0.5123], ["Si", 0.8333, 0.8333, 0.5123], ["Si", 0.6667, 1.0, 0.5123], ["Si", 0.8333, 0.3333, 0.5123], ["Si", 0.0, 0.6667, 0.5123], ["Si", 0.0, 0.1667, 0.5123], ["C", 0.1667, 0.6667, 0.4979], ["C", 0.3333, 0.0, 0.4979], ["C", 0.1667, 0.1667, 0.4979], ["C", 0.3333, 0.5, 0.4979], ["C", 0.5, 0.8333, 0.4979], ["C", 0.5, 0.3333, 0.4979], ["C", 0.6667, 0.6667, 0.4979], ["C", 0.8333, 0.0, 0.4979], ["C", 0.6667, 0.1667, 0.4979], ["C", 0.8333, 0.5, 0.4979], ["C", 0.0, 0.8333, 0.4979], ["C", 0.0, 0.3333, 0.4979], ["Si", 0.1667, 0.6667, 0.4547], ["Si", 0.3333, 0.0, 0.4547], ["Si", 0.1667, 0.1667, 0.4547], ["Si", 0.3333, 0.5, 0.4547], ["Si", 0.5, 0.8333, 0.4547], ["Si", 0.5, 0.3333, 0.4547], ["Si", 0.6667, 0.6667, 0.4547], ["Si", 0.8333, 0.0, 0.4547], ["Si", 0.6667, 0.1667, 0.4547], ["Si", 0.8333, 0.5, 0.4547], ["Si", 0.0, 0.8333, 0.4547], ["Si", 0.0, 0.3333, 0.4547], ["C", 1.0, 0.5, 0.4404], ["C", 0.1667, 0.8333, 0.4404], ["C", 0.0, 0.0, 0.4404], ["C", 0.1667, 0.3333, 0.4404], ["C", 0.3333, 0.6667, 0.4404], ["C", 0.3333, 0.1667, 0.4404], ["C", 0.5, 0.5, 0.4404], ["C", 0.6667, 0.8333, 0.4404], ["C", 0.5, 1.0, 0.4404], ["C", 0.6667, 0.3333, 0.4404], ["C", 0.8333, 0.6667, 0.4404], ["C", 0.8333, 0.1667, 0.4404], ["Si", 1.0, 0.5, 0.397], ["Si", 0.1667, 0.8333, 0.397], ["Si", 0.0, 0.0, 0.397], ["Si", 0.1667, 0.3333, 0.397], ["Si", 0.3333, 0.6667, 0.397], ["Si", 0.3333, 0.1667, 0.397], ["Si", 0.5, 0.5, 0.397], ["Si", 0.6667, 0.8333, 0.397], ["Si", 0.5, 1.0, 0.397], ["Si", 0.6667, 0.3333, 0.397], ["Si", 0.8333, 0.6667, 0.397], ["Si", 0.8333, 0.1667, 0.397], ["C", 0.1667, 0.6667, 0.3825], ["C", 0.3333, 0.0, 0.3825], ["C", 0.1667, 0.1667, 0.3825], ["C", 0.3333, 0.5, 0.3825], ["C", 0.5, 0.8333, 0.3825], ["C", 0.5, 0.3333, 0.3825], ["C", 0.6667, 0.6667, 0.3825], ["C", 0.8333, 0.0, 0.3825], ["C", 0.6667, 0.1667, 0.3825], ["C", 0.8333, 0.5, 0.3825], ["C", 0.0, 0.8333, 0.3825], ["C", 0.0, 0.3333, 0.3825], ["H", 0.1667, 0.6667, 0.358], ["H", 0.3333, 0.0, 0.358], ["H", 0.1667, 0.1667, 0.358], ["H", 0.3333, 0.5, 0.358], ["H", 0.5, 0.8333, 0.358], ["H", 0.5, 0.3333, 0.358], ["H", 0.6667, 0.6667, 0.358], ["H", 0.8333, 0.0, 0.358], ["H", 0.6667, 0.1667, 0.358], ["H", 0.8333, 0.5, 0.358], ["H", 0.0, 0.8333, 0.358], ["H", 0.0, 0.3333, 0.358], ["Si", 0.9958, 0.4932, 0.002], ["Si", 0.1651, 0.8295, 0.9999], ["Si", 0.9993, 0.0006, 0.9998], ["Si", 0.167, 0.3301, 0.9988], ["Si", 0.3332, 0.6686, 0.9998], ["Si", 0.3305, 0.1642, 0.9989], ["Si", 0.5007, 0.4997, 0.9993], ["Si", 0.6645, 0.8332, 0.9994], ["Si", 0.4989, 0.0005, 0.0004], ["Si", 0.6621, 0.3306, 0.9995], ["Si", 0.8352, 0.6649, 0.9992], ["Si", 0.832, 0.1654, 0.0009], ["C", 0.1643, 0.6631, 0.0146], ["C", 0.331, 0.9984, 0.014], ["C", 0.1662, 0.1655, 0.014], ["C", 0.3331, 0.4995, 0.013], ["C", 0.4994, 0.834, 0.0144], ["C", 0.497, 0.3317, 0.0138], ["C", 0.6678, 0.6664, 0.0132], ["C", 0.8318, 0.998, 0.0142], ["C", 0.6652, 0.1669, 0.0145], ["C", 0.8297, 0.4971, 0.0145], ["C", 0.9989, 0.8326, 0.0136], ["C", 0.0015, 0.3301, 0.0148], ["Si", 0.1665, 0.6662, 0.0577], ["Si", 0.3328, 0.9998, 0.0574], ["Si", 0.1667, 0.1666, 0.0574], ["Si", 0.3332, 0.4997, 0.0571], ["Si", 0.5, 0.8336, 0.0576], ["Si", 0.4993, 0.333, 0.0574], ["Si", 0.667, 0.6666, 0.0572], ["Si", 0.833, 0.9994, 0.0575], ["Si", 0.6663, 0.1669, 0.0577], ["Si", 0.8322, 0.4995, 0.0578], ["Si", 0.9996, 0.8332, 0.0573], ["Si", 0.0008, 0.3327, 0.0579], ["C", 0.1667, 0.5, 0.072], ["C", 0.3333, 0.8333, 0.072], ["C", 0.1667, 1.0, 0.072], ["C", 0.3333, 0.3333, 0.072], ["C", 0.5, 0.6667, 0.072], ["C", 0.5, 0.1667, 0.072], ["C", 0.6667, 0.5, 0.072], ["C", 0.8333, 0.8333, 0.072], ["C", 0.6667, 1.0, 0.072], ["C", 0.8333, 0.3333, 0.072], ["C", 0.0, 0.6667, 0.072], ["C", 0.0, 0.1667, 0.072], ["Si", 0.1667, 0.5, 0.1153], ["Si", 0.3333, 0.8333, 0.1153], ["Si", 0.1667, 1.0, 0.1153], ["Si", 0.3333, 0.3333, 0.1153], ["Si", 0.5, 0.6667, 0.1153], ["Si", 0.5, 0.1667, 0.1153], ["Si", 0.6667, 0.5, 0.1153], ["Si", 0.8333, 0.8333, 0.1153], ["Si", 0.6667, 1.0, 0.1153], ["Si", 0.8333, 0.3333, 0.1153], ["Si", 0.0, 0.6667, 0.1153], ["Si", 0.0, 0.1667, 0.1153], ["C", 0.1667, 0.6667, 0.1298], ["C", 0.3333, 0.0, 0.1298], ["C", 0.1667, 0.1667, 0.1298], ["C", 0.3333, 0.5, 0.1298], ["C", 0.5, 0.8333, 0.1298], ["C", 0.5, 0.3333, 0.1298], ["C", 0.6667, 0.6667, 0.1298], ["C", 0.8333, 0.0, 0.1298], ["C", 0.6667, 0.1667, 0.1298], ["C", 0.8333, 0.5, 0.1298], ["C", 0.0, 0.8333, 0.1298], ["C", 0.0, 0.3333, 0.1298], ["Si", 0.1667, 0.6667, 0.173], ["Si", 0.3333, 0.0, 0.173], ["Si", 0.1667, 0.1667, 0.173], ["Si", 0.3333, 0.5, 0.173], ["Si", 0.5, 0.8333, 0.173], ["Si", 0.5, 0.3333, 0.173], ["Si", 0.6667, 0.6667, 0.173], ["Si", 0.8333, 0.0, 0.173], ["Si", 0.6667, 0.1667, 0.173], ["Si", 0.8333, 0.5, 0.173], ["Si", 0.0, 0.8333, 0.173], ["Si", 0.0, 0.3333, 0.173], ["C", 1.0, 0.5, 0.1873], ["C", 0.1667, 0.8333, 0.1873], ["C", 0.0, 0.0, 0.1873], ["C", 0.1667, 0.3333, 0.1873], ["C", 0.3333, 0.6667, 0.1873], ["C", 0.3333, 0.1667, 0.1873], ["C", 0.5, 0.5, 0.1873], ["C", 0.6667, 0.8333, 0.1873], ["C", 0.5, 1.0, 0.1873], ["C", 0.6667, 0.3333, 0.1873], ["C", 0.8333, 0.6667, 0.1873], ["C", 0.8333, 0.1667, 0.1873], ["Si", 1.0, 0.5, 0.2307], ["Si", 0.1667, 0.8333, 0.2307], ["Si", 0.0, 0.0, 0.2307], ["Si", 0.1667, 0.3333, 0.2307], ["Si", 0.3333, 0.6667, 0.2307], ["Si", 0.3333, 0.1667, 0.2307], ["Si", 0.5, 0.5, 0.2307], ["Si", 0.6667, 0.8333, 0.2307], ["Si", 0.5, 1.0, 0.2307], ["Si", 0.6667, 0.3333, 0.2307], ["Si", 0.8333, 0.6667, 0.2307], ["Si", 0.8333, 0.1667, 0.2307], ["C", 0.1667, 0.6667, 0.2451], ["C", 0.3333, 0.0, 0.2451], ["C", 0.1667, 0.1667, 0.2451], ["C", 0.3333, 0.5, 0.2451], ["C", 0.5, 0.8333, 0.2451], ["C", 0.5, 0.3333, 0.2451], ["C", 0.6667, 0.6667, 0.2451], ["C", 0.8333, 0.0, 0.2451], ["C", 0.6667, 0.1667, 0.2451], ["C", 0.8333, 0.5, 0.2451], ["C", 0.0, 0.8333, 0.2451], ["C", 0.0, 0.3333, 0.2451], ["H", 0.1667, 0.6667, 0.2696], ["H", 0.3333, 0.0, 0.2696], ["H", 0.1667, 0.1667, 0.2696], ["H", 0.3333, 0.5, 0.2696], ["H", 0.5, 0.8333, 0.2696], ["H", 0.5, 0.3333, 0.2696], ["H", 0.6667, 0.6667, 0.2696], ["H", 0.8333, 0.0, 0.2696], ["H", 0.6667, 0.1667, 0.2696], ["H", 0.8333, 0.5, 0.2696], ["H", 0.0, 0.8333, 0.2696], ["H", 0.0, 0.3333, 0.2696], ["O", 0.0992, 0.5201, 0.9127], ["O", 0.8945, 0.0557, 0.7294], ["O", 0.6684, 0.9115, 0.8999], ["Zn", 0.6942, 0.8994, 0.8165], ["Hf", 0.5557, 0.2261, 0.8138], ["Zn", 0.4932, 0.8445, 0.9359], ["O", 0.3948, 0.7606, 0.781], ["O", 0.2477, 0.934, 0.7765], ["Hf", 0.4177, 0.9357, 0.7559], ["O", 0.0097, 0.5172, 0.6661], ["O", 0.4159, 0.953, 0.9043], ["O", 0.0415, 0.5913, 0.789], ["Hf", 0.0643, 0.2673, 0.7467], ["Hf", 0.2029, 0.4841, 0.8784], ["O", 0.0704, 0.094, 0.7751], ["O", 0.3407, 0.6767, 0.9623], ["O", 0.5047, 0.026, 0.6667], ["Zn", 0.3687, 0.7456, 0.8228], ["O", 0.7006, 0.67, 0.9028], ["O", 0.3286, 0.1605, 0.961], ["O", 0.8875, 0.0709, 0.8377], ["O", 0.0216, 0.6117, 0.7271], ["O", 0.4963, 0.5081, 0.6644], ["O", 0.656, 0.8336, 0.9619], ["Hf", 0.3307, 0.3968, 0.6975], ["O", 0.5985, 0.0744, 0.7271], ["O", 0.2247, 0.2404, 0.836], ["Hf", 0.1237, 0.1462, 0.9269], ["Hf", 0.0473, 0.0421, 0.8203], ["Hf", 0.8828, 0.4462, 0.7602], ["O", 0.679, 0.3293, 0.6668], ["O", 0.0076, 0.0083, 0.6659], ["O", 0.914, 0.8398, 0.8006], ["Zn", 0.0481, 0.6004, 0.8318], ["O", 0.1764, 0.3246, 0.9604], ["O", 0.8336, 0.1735, 0.964], ["Hf", 0.1745, 0.0201, 0.6947], ["Zn", 0.9486, 0.6942, 0.6984], ["Hf", 0.5672, 0.7233, 0.8742], ["O", 0.2313, 0.7315, 0.8532], ["O", 0.648, 0.3275, 0.9614], ["O", 0.0029, 0.011, 0.9621], ["Zn", 0.2642, 0.1179, 0.7596], ["Zn", 0.8903, 0.2607, 0.8253], ["Hf", 0.0352, 0.6506, 0.9336], ["O", 0.4053, 0.1053, 0.851], ["O", 0.2524, 0.335, 0.8969], ["O", 0.0294, 0.4195, 0.8508], ["O", 0.8407, 0.6538, 0.9606], ["O", 0.5079, 0.5035, 0.9609], ["O", 0.8272, 0.6329, 0.7658], ["O", 0.5291, 0.3971, 0.8408], ["O", 0.3471, 0.053, 0.7222], ["Zn", 0.4732, 0.8527, 0.6876], ["Zn", 0.1741, 0.6073, 0.6984], ["O", 0.7035, 0.7334, 0.8408], ["O", 0.907, 0.2697, 0.7815], ["Zn", 0.8621, 0.0543, 0.8819], ["O", 0.2704, 0.0958, 0.9039], ["O", 0.0932, 0.9317, 0.85], ["O", 0.9788, 0.219, 0.9086], ["O", 0.4746, 0.5751, 0.7241], ["Zn", 0.9108, 0.7794, 0.8758], ["Zn", 0.7469, 0.0998, 0.7565], ["O", 0.8387, 0.1734, 0.6647], ["Hf", 0.2487, 0.9116, 0.8735], ["Zn", 0.8491, 0.0247, 0.6871], ["Zn", 0.8718, 0.3445, 0.6873], ["Hf", 0.5459, 0.2071, 0.7027], ["O", 0.5621, 0.0788, 0.7883], ["O", 0.5669, 0.5571, 0.7865], ["O", 0.7501, 0.7212, 0.7226], ["O", 0.7333, 0.4069, 0.7985], ["Zn", 0.3466, 0.6114, 0.7505], ["Zn", 0.6507, 0.6789, 0.6843], ["Zn", 0.8033, 0.8729, 0.9331], ["O", 0.342, 0.179, 0.6666], ["O", 0.6784, 0.1894, 0.9117], ["O", 0.3726, 0.5594, 0.8441], ["Hf", 0.6657, 0.5079, 0.9315], ["O", 0.4727, 0.3419, 0.7171], ["O", 0.497, 0.0069, 0.9627], ["O", 0.3344, 0.6722, 0.6657], ["O", 0.3481, 0.7763, 0.7229], ["O", 0.1551, 0.8094, 0.9629], ["O", 0.4106, 0.2581, 0.7875], ["O", 0.8727, 0.603, 0.8489], ["O", 0.1819, 0.3424, 0.664], ["Hf", 0.7619, 0.6172, 0.8108], ["O", 0.1964, 0.4534, 0.7211], ["O", 0.3971, 0.6306, 0.9037], ["O", 0.6661, 0.8555, 0.6668], ["O", 0.159, 0.8522, 0.6673], ["O", 0.8239, 0.6727, 0.6656], ["Hf", 0.374, 0.4142, 0.8077], ["O", 0.916, 0.319, 0.728], ["Zn", 0.7892, 0.4138, 0.8693], ["Hf", 0.8769, 0.3085, 0.93], ["Hf", 0.4748, 0.1395, 0.9308], ["O", 0.5252, 0.3347, 0.9063], ["O", 0.8348, 0.4848, 0.9128], ["Hf", 0.8766, 0.8789, 0.7547], ["Zn", 0.3337, 0.51, 0.9416], ["O", 0.2336, 0.4037, 0.7776], ["O", 0.5489, 0.8772, 0.8466], ["O", 0.9599, 0.9638, 0.9034], ["O", 0.9774, 0.4763, 0.9646], ["O", 0.1883, 0.1994, 0.72], ["O", 0.0742, 0.7802, 0.8992], ["Hf", 0.6205, 0.5216, 0.7427], ["Hf", 0.3726, 0.2652, 0.8708], ["O", 0.7062, 0.3843, 0.7315], ["Zn", 0.0918, 0.7567, 0.7614], ["Zn", 0.6006, 0.0499, 0.8754], ["O", 0.0412, 0.883, 0.7269], ["O", 0.7279, 0.9198, 0.7749], ["O", 0.7093, 0.2305, 0.8479]]}, "structure_after_r2scan": {"lattice_angstrom": [[9.228, 5.328, 0.0], [-9.228, 5.328, 0.0], [0.0, 0.0, 43.66]], "sites_fractional": [["Si", 0.0034, 0.5055, 0.628], ["Si", 0.1659, 0.8366, 0.6286], ["Si", 0.0023, 0.0026, 0.6275], ["Si", 0.1691, 0.3363, 0.6273], ["Si", 0.3328, 0.6679, 0.6281], ["Si", 0.335, 0.1707, 0.6281], ["Si", 0.4988, 0.5024, 0.627], ["Si", 0.6662, 0.8393, 0.6279], ["Si", 0.5012, 0.0073, 0.6286], ["Si", 0.6701, 0.3348, 0.6288], ["Si", 0.8335, 0.6688, 0.6279], ["Si", 0.8351, 0.1701, 0.6271], ["C", 0.168, 0.6712, 0.6138], ["C", 0.3332, 0.0029, 0.6141], ["C", 0.1681, 0.1685, 0.6132], ["C", 0.334, 0.5031, 0.6126], ["C", 0.4997, 0.8378, 0.6143], ["C", 0.5028, 0.336, 0.6142], ["C", 0.6668, 0.6709, 0.614], ["C", 0.8349, 0.0024, 0.6137], ["C", 0.668, 0.1693, 0.6132], ["C", 0.8344, 0.5022, 0.614], ["C", 0.0, 0.8349, 0.6134], ["C", 0.0017, 0.3373, 0.6136], ["Si", 0.1668, 0.6675, 0.5704], ["Si", 0.333, 0.0002, 0.5705], ["Si", 0.167, 0.1667, 0.5701], ["Si", 0.3333, 0.5005, 0.5699], ["Si", 0.4998, 0.8342, 0.5705], ["Si", 0.5005, 0.3334, 0.5704], ["Si", 0.6666, 0.6676, 0.5703], ["Si", 0.8335, 0.0001, 0.5701], ["Si", 0.6667, 0.1671, 0.5702], ["Si", 0.8334, 0.5, 0.5704], ["Si", 0.0001, 0.8335, 0.5702], ["Si", 0.0003, 0.3343, 0.5703], ["C", 0.1667, 0.5, 0.5557], ["C", 0.3333, 0.8333, 0.5557], ["C", 0.1667, 1.0, 0.5557], ["C", 0.3333, 0.3333, 0.5557], ["C", 0.5, 0.6667, 0.5557], ["C", 0.5, 0.1667, 0.5557], ["C", 0.6667, 0.5, 0.5557], ["C", 0.8333, 0.8333, 0.5557], ["C", 0.6667, 1.0, 0.5557], ["C", 0.8333, 0.3333, 0.5557], ["C", 0.0, 0.6667, 0.5557], ["C", 0.0, 0.1667, 0.5557], ["Si", 0.1667, 0.5, 0.5123], ["Si", 0.3333, 0.8333, 0.5123], ["Si", 0.1667, 1.0, 0.5123], ["Si", 0.3333, 0.3333, 0.5123], ["Si", 0.5, 0.6667, 0.5123], ["Si", 0.5, 0.1667, 0.5123], ["Si", 0.6667, 0.5, 0.5123], ["Si", 0.8333, 0.8333, 0.5123], ["Si", 0.6667, 1.0, 0.5123], ["Si", 0.8333, 0.3333, 0.5123], ["Si", 0.0, 0.6667, 0.5123], ["Si", 0.0, 0.1667, 0.5123], ["C", 0.1667, 0.6667, 0.4979], ["C", 0.3333, 0.0, 0.4979], ["C", 0.1667, 0.1667, 0.4979], ["C", 0.3333, 0.5, 0.4979], ["C", 0.5, 0.8333, 0.4979], ["C", 0.5, 0.3333, 0.4979], ["C", 0.6667, 0.6667, 0.4979], ["C", 0.8333, 0.0, 0.4979], ["C", 0.6667, 0.1667, 0.4979], ["C", 0.8333, 0.5, 0.4979], ["C", 0.0, 0.8333, 0.4979], ["C", 0.0, 0.3333, 0.4979], ["Si", 0.1667, 0.6667, 0.4547], ["Si", 0.3333, 0.0, 0.4547], ["Si", 0.1667, 0.1667, 0.4547], ["Si", 0.3333, 0.5, 0.4547], ["Si", 0.5, 0.8333, 0.4547], ["Si", 0.5, 0.3333, 0.4547], ["Si", 0.6667, 0.6667, 0.4547], ["Si", 0.8333, 0.0, 0.4547], ["Si", 0.6667, 0.1667, 0.4547], ["Si", 0.8333, 0.5, 0.4547], ["Si", 0.0, 0.8333, 0.4547], ["Si", 0.0, 0.3333, 0.4547], ["C", 1.0, 0.5, 0.4404], ["C", 0.1667, 0.8333, 0.4404], ["C", 0.0, 0.0, 0.4404], ["C", 0.1667, 0.3333, 0.4404], ["C", 0.3333, 0.6667, 0.4404], ["C", 0.3333, 0.1667, 0.4404], ["C", 0.5, 0.5, 0.4404], ["C", 0.6667, 0.8333, 0.4404], ["C", 0.5, 1.0, 0.4404], ["C", 0.6667, 0.3333, 0.4404], ["C", 0.8333, 0.6667, 0.4404], ["C", 0.8333, 0.1667, 0.4404], ["Si", 1.0, 0.5, 0.397], ["Si", 0.1667, 0.8333, 0.397], ["Si", 0.0, 0.0, 0.397], ["Si", 0.1667, 0.3333, 0.397], ["Si", 0.3333, 0.6667, 0.397], ["Si", 0.3333, 0.1667, 0.397], ["Si", 0.5, 0.5, 0.397], ["Si", 0.6667, 0.8333, 0.397], ["Si", 0.5, 1.0, 0.397], ["Si", 0.6667, 0.3333, 0.397], ["Si", 0.8333, 0.6667, 0.397], ["Si", 0.8333, 0.1667, 0.397], ["C", 0.1667, 0.6667, 0.3825], ["C", 0.3333, 0.0, 0.3825], ["C", 0.1667, 0.1667, 0.3825], ["C", 0.3333, 0.5, 0.3825], ["C", 0.5, 0.8333, 0.3825], ["C", 0.5, 0.3333, 0.3825], ["C", 0.6667, 0.6667, 0.3825], ["C", 0.8333, 0.0, 0.3825], ["C", 0.6667, 0.1667, 0.3825], ["C", 0.8333, 0.5, 0.3825], ["C", 0.0, 0.8333, 0.3825], ["C", 0.0, 0.3333, 0.3825], ["H", 0.1667, 0.6667, 0.358], ["H", 0.3333, 0.0, 0.358], ["H", 0.1667, 0.1667, 0.358], ["H", 0.3333, 0.5, 0.358], ["H", 0.5, 0.8333, 0.358], ["H", 0.5, 0.3333, 0.358], ["H", 0.6667, 0.6667, 0.358], ["H", 0.8333, 0.0, 0.358], ["H", 0.6667, 0.1667, 0.358], ["H", 0.8333, 0.5, 0.358], ["H", 0.0, 0.8333, 0.358], ["H", 0.0, 0.3333, 0.358], ["Si", 0.9958, 0.4907, 0.002], ["Si", 0.1648, 0.8274, 0.9997], ["Si", 0.9988, 0.9986, 0.9998], ["Si", 0.1671, 0.328, 0.9988], ["Si", 0.3324, 0.666, 0.9998], ["Si", 0.33, 0.162, 0.9988], ["Si", 0.5012, 0.4979, 0.9992], ["Si", 0.6644, 0.8314, 0.999], ["Si", 0.4988, 0.9983, 0.0006], ["Si", 0.662, 0.328, 0.9997], ["Si", 0.8357, 0.6628, 0.9992], ["Si", 0.8318, 0.1633, 0.001], ["C", 0.164, 0.6612, 0.0146], ["C", 0.3309, 0.9966, 0.0139], ["C", 0.166, 0.1635, 0.014], ["C", 0.3334, 0.4978, 0.013], ["C", 0.4991, 0.8317, 0.0142], ["C", 0.4968, 0.3299, 0.0137], ["C", 0.6681, 0.665, 0.013], ["C", 0.8313, 0.9961, 0.0141], ["C", 0.6652, 0.1648, 0.0146], ["C", 0.83, 0.4951, 0.0144], ["C", 0.9991, 0.831, 0.0135], ["C", 0.0014, 0.3281, 0.0148], ["Si", 0.1664, 0.6658, 0.0577], ["Si", 0.3326, 0.9995, 0.0573], ["Si", 0.1667, 0.1662, 0.0574], ["Si", 0.3331, 0.4993, 0.0571], ["Si", 0.5, 0.8332, 0.0575], ["Si", 0.4991, 0.3326, 0.0573], ["Si", 0.6672, 0.6665, 0.057], ["Si", 0.8328, 0.999, 0.0575], ["Si", 0.6663, 0.1666, 0.0577], ["Si", 0.8322, 0.4991, 0.0577], ["Si", 0.9996, 0.8329, 0.0572], ["Si", 0.0008, 0.3323, 0.0578], ["C", 0.1667, 0.5, 0.072], ["C", 0.3333, 0.8333, 0.072], ["C", 0.1667, 1.0, 0.072], ["C", 0.3333, 0.3333, 0.072], ["C", 0.5, 0.6667, 0.072], ["C", 0.5, 0.1667, 0.072], ["C", 0.6667, 0.5, 0.072], ["C", 0.8333, 0.8333, 0.072], ["C", 0.6667, 1.0, 0.072], ["C", 0.8333, 0.3333, 0.072], ["C", 0.0, 0.6667, 0.072], ["C", 0.0, 0.1667, 0.072], ["Si", 0.1667, 0.5, 0.1153], ["Si", 0.3333, 0.8333, 0.1153], ["Si", 0.1667, 1.0, 0.1153], ["Si", 0.3333, 0.3333, 0.1153], ["Si", 0.5, 0.6667, 0.1153], ["Si", 0.5, 0.1667, 0.1153], ["Si", 0.6667, 0.5, 0.1153], ["Si", 0.8333, 0.8333, 0.1153], ["Si", 0.6667, 1.0, 0.1153], ["Si", 0.8333, 0.3333, 0.1153], ["Si", 0.0, 0.6667, 0.1153], ["Si", 0.0, 0.1667, 0.1153], ["C", 0.1667, 0.6667, 0.1298], ["C", 0.3333, 0.0, 0.1298], ["C", 0.1667, 0.1667, 0.1298], ["C", 0.3333, 0.5, 0.1298], ["C", 0.5, 0.8333, 0.1298], ["C", 0.5, 0.3333, 0.1298], ["C", 0.6667, 0.6667, 0.1298], ["C", 0.8333, 0.0, 0.1298], ["C", 0.6667, 0.1667, 0.1298], ["C", 0.8333, 0.5, 0.1298], ["C", 0.0, 0.8333, 0.1298], ["C", 0.0, 0.3333, 0.1298], ["Si", 0.1667, 0.6667, 0.173], ["Si", 0.3333, 0.0, 0.173], ["Si", 0.1667, 0.1667, 0.173], ["Si", 0.3333, 0.5, 0.173], ["Si", 0.5, 0.8333, 0.173], ["Si", 0.5, 0.3333, 0.173], ["Si", 0.6667, 0.6667, 0.173], ["Si", 0.8333, 0.0, 0.173], ["Si", 0.6667, 0.1667, 0.173], ["Si", 0.8333, 0.5, 0.173], ["Si", 0.0, 0.8333, 0.173], ["Si", 0.0, 0.3333, 0.173], ["C", 1.0, 0.5, 0.1873], ["C", 0.1667, 0.8333, 0.1873], ["C", 0.0, 0.0, 0.1873], ["C", 0.1667, 0.3333, 0.1873], ["C", 0.3333, 0.6667, 0.1873], ["C", 0.3333, 0.1667, 0.1873], ["C", 0.5, 0.5, 0.1873], ["C", 0.6667, 0.8333, 0.1873], ["C", 0.5, 1.0, 0.1873], ["C", 0.6667, 0.3333, 0.1873], ["C", 0.8333, 0.6667, 0.1873], ["C", 0.8333, 0.1667, 0.1873], ["Si", 1.0, 0.5, 0.2307], ["Si", 0.1667, 0.8333, 0.2307], ["Si", 0.0, 0.0, 0.2307], ["Si", 0.1667, 0.3333, 0.2307], ["Si", 0.3333, 0.6667, 0.2307], ["Si", 0.3333, 0.1667, 0.2307], ["Si", 0.5, 0.5, 0.2307], ["Si", 0.6667, 0.8333, 0.2307], ["Si", 0.5, 1.0, 0.2307], ["Si", 0.6667, 0.3333, 0.2307], ["Si", 0.8333, 0.6667, 0.2307], ["Si", 0.8333, 0.1667, 0.2307], ["C", 0.1667, 0.6667, 0.2451], ["C", 0.3333, 0.0, 0.2451], ["C", 0.1667, 0.1667, 0.2451], ["C", 0.3333, 0.5, 0.2451], ["C", 0.5, 0.8333, 0.2451], ["C", 0.5, 0.3333, 0.2451], ["C", 0.6667, 0.6667, 0.2451], ["C", 0.8333, 0.0, 0.2451], ["C", 0.6667, 0.1667, 0.2451], ["C", 0.8333, 0.5, 0.2451], ["C", 0.0, 0.8333, 0.2451], ["C", 0.0, 0.3333, 0.2451], ["H", 0.1667, 0.6667, 0.2696], ["H", 0.3333, 0.0, 0.2696], ["H", 0.1667, 0.1667, 0.2696], ["H", 0.3333, 0.5, 0.2696], ["H", 0.5, 0.8333, 0.2696], ["H", 0.5, 0.3333, 0.2696], ["H", 0.6667, 0.6667, 0.2696], ["H", 0.8333, 0.0, 0.2696], ["H", 0.6667, 0.1667, 0.2696], ["H", 0.8333, 0.5, 0.2696], ["H", 0.0, 0.8333, 0.2696], ["H", 0.0, 0.3333, 0.2696], ["O", 0.1044, 0.5134, 0.9129], ["O", 0.8947, 0.045, 0.7291], ["O", 0.6834, 0.9098, 0.8983], ["Zn", 0.6983, 0.8887, 0.8168], ["Hf", 0.5591, 0.2146, 0.8138], ["Zn", 0.4898, 0.8362, 0.9364], ["O", 0.3932, 0.7496, 0.7813], ["O", 0.2447, 0.9213, 0.7756], ["Hf", 0.4146, 0.9225, 0.7559], ["O", 0.0077, 0.516, 0.666], ["O", 0.423, 0.9441, 0.9046], ["O", 0.0399, 0.5813, 0.7887], ["Hf", 0.0631, 0.2562, 0.7468], ["Hf", 0.2093, 0.4806, 0.8783], ["O", 0.0733, 0.0857, 0.7749], ["O", 0.3376, 0.6709, 0.9622], ["O", 0.5026, 0.0201, 0.6664], ["Zn", 0.3757, 0.7321, 0.8232], ["O", 0.7084, 0.6648, 0.9028], ["O", 0.3264, 0.1566, 0.9606], ["O", 0.896, 0.061, 0.8371], ["O", 0.0235, 0.6001, 0.7263], ["O", 0.4964, 0.5059, 0.6647], ["O", 0.6563, 0.8316, 0.9613], ["Hf", 0.3305, 0.3864, 0.6974], ["O", 0.596, 0.0599, 0.7267], ["O", 0.2299, 0.2268, 0.8356], ["Hf", 0.1335, 0.1408, 0.9277], ["Hf", 0.0526, 0.0293, 0.8195], ["Hf", 0.8831, 0.435, 0.7595], ["O", 0.6774, 0.3242, 0.6666], ["O", 0.0073, 0.0042, 0.6656], ["O", 0.9188, 0.8279, 0.7995], ["Zn", 0.0517, 0.587, 0.8316], ["O", 0.1784, 0.3217, 0.9605], ["O", 0.8332, 0.1691, 0.9641], ["Hf", 0.1715, 0.0125, 0.6945], ["Zn", 0.9676, 0.682, 0.6938], ["Hf", 0.5769, 0.7175, 0.8745], ["O", 0.2359, 0.714, 0.8543], ["O", 0.6475, 0.3228, 0.9615], ["O", 0.0015, 0.0073, 0.9622], ["Zn", 0.266, 0.1086, 0.7593], ["Zn", 0.8955, 0.25, 0.8251], ["Hf", 0.0387, 0.6445, 0.9342], ["O", 0.409, 0.0927, 0.8507], ["O", 0.2571, 0.3271, 0.8965], ["O", 0.0399, 0.4075, 0.8501], ["O", 0.8422, 0.6495, 0.9607], ["O", 0.5098, 0.5005, 0.9608], ["O", 0.8282, 0.6198, 0.7646], ["O", 0.5324, 0.3841, 0.841], ["O", 0.3459, 0.0434, 0.7215], ["Zn", 0.4756, 0.848, 0.6876], ["Zn", 0.1794, 0.5969, 0.6986], ["O", 0.7102, 0.7241, 0.8406], ["O", 0.9079, 0.2594, 0.7813], ["Zn", 0.8786, 0.0514, 0.8812], ["O", 0.2774, 0.0861, 0.9038], ["O", 0.1008, 0.9182, 0.8491], ["O", 0.9835, 0.2109, 0.9095], ["O", 0.4677, 0.5569, 0.7257], ["Zn", 0.9184, 0.7707, 0.8757], ["Zn", 0.7439, 0.0879, 0.7568], ["O", 0.8372, 0.1688, 0.6646], ["Hf", 0.2552, 0.8985, 0.8732], ["Zn", 0.848, 0.02, 0.6868], ["Zn", 0.8735, 0.3406, 0.6872], ["Hf", 0.5456, 0.1958, 0.7023], ["O", 0.5621, 0.0675, 0.7877], ["O", 0.5718, 0.5461, 0.7872], ["O", 0.7389, 0.7125, 0.7238], ["O", 0.7347, 0.3955, 0.798], ["Zn", 0.3434, 0.5979, 0.7516], ["Zn", 0.6563, 0.6741, 0.6841], ["Zn", 0.8096, 0.8757, 0.9331], ["O", 0.3365, 0.1727, 0.6663], ["O", 0.6827, 0.1857, 0.9116], ["O", 0.3809, 0.5498, 0.8441], ["Hf", 0.6682, 0.5019, 0.9319], ["O", 0.4738, 0.3316, 0.716], ["O", 0.4968, 0.0033, 0.9629], ["O", 0.3336, 0.6695, 0.6655], ["O", 0.3502, 0.7658, 0.7228], ["O", 0.1561, 0.8071, 0.9627], ["O", 0.4151, 0.2478, 0.7872], ["O", 0.8762, 0.5904, 0.8488], ["O", 0.1819, 0.3402, 0.664], ["Hf", 0.7683, 0.6072, 0.8104], ["O", 0.1937, 0.4409, 0.7212], ["O", 0.4052, 0.6275, 0.9039], ["O", 0.6653, 0.8494, 0.6668], ["O", 0.1554, 0.8439, 0.6667], ["O", 0.8259, 0.6689, 0.6654], ["Hf", 0.3772, 0.4031, 0.8078], ["O", 0.9141, 0.3058, 0.7277], ["Zn", 0.7839, 0.4028, 0.87], ["Hf", 0.8824, 0.3027, 0.93], ["Hf", 0.4781, 0.1337, 0.9307], ["O", 0.5301, 0.3294, 0.9061], ["O", 0.8384, 0.479, 0.9132], ["Hf", 0.8755, 0.8672, 0.7539], ["Zn", 0.3348, 0.5058, 0.9416], ["O", 0.2365, 0.3931, 0.7779], ["O", 0.5532, 0.8677, 0.8468], ["O", 0.9717, 0.9584, 0.9036], ["O", 0.9798, 0.4714, 0.9646], ["O", 0.1876, 0.1898, 0.7197], ["O", 0.0811, 0.7708, 0.899], ["Hf", 0.6186, 0.5091, 0.7428], ["Hf", 0.3753, 0.2531, 0.8705], ["O", 0.7047, 0.3707, 0.7316], ["Zn", 0.0854, 0.7449, 0.7606], ["Zn", 0.6098, 0.0417, 0.8759], ["O", 0.0385, 0.8705, 0.7258], ["O", 0.7325, 0.9128, 0.7754], ["O", 0.7151, 0.2217, 0.8477]]}, "definitions": "The barrier for holes is the channel's valence edge less the insulator's, and that for electrons is the insulator's conduction edge less the channel's. By our own rule, the glass's valence edge passes over one filled level for every 20 anions, which in oxides usually puts it 0.2 to 0.7 eV under the highest, and with nitrogen can put it further. Its conduction edge passes over up to as many empty levels that are spread over fewer than ten atoms.", "run_times": ["r²SCAN and HSE06 on the channel's crystal (8 atoms): 8 s on 16 vCPUs (Intel Xeon).", "melt, quench and vibrations of the glass with PET-MAD, 6 runs (115 atoms): 2,592 to 3,859 s each on 4 vCPUs (AMD EPYC).", "r²SCAN relaxation of the glass in the DFT code, 6 runs (115 atoms): 152 to 586 s each on 16 vCPUs (AMD EPYC, Intel Xeon).", "levels of the glass in the DFT code, once with HSE06 and twice with dielectric-dependent PBE0, 6 runs (115 atoms): 566 to 1,072 s each on 16 vCPUs (AMD EPYC, Intel Xeon).", "melt and quench of the insulator on the channel with PET-MAD, 10 runs (285 atoms): 854 to 1,776 s each on 16 vCPUs (AMD EPYC, Intel Xeon).", "r²SCAN relaxation of the stack in the DFT code, 10 runs (381 atoms): 291 to 664 s each on 16 vCPUs (Intel Xeon)."]}